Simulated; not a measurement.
{"material": "amorphous SiO₂/largely crystalline HfO₂ with an oxide layer of 50% Ba and 50% Mg", "family": "dipole layers between amorphous silica and largely crystalline hafnia", "design": {"dopant": "Ba", "codopant": "Mg", "share": 50}, "added_cations_1e14_per_cm2": {"Ba": 3.63, "Mg": 3.63}, "method": "Learned potentials made this structure. NEP89 quenched the two films, and PET-MAD relaxed them, and then, with every mass set to 25 u, melted the middle of the stack at 5000 K, held it at 3200 K for 4.5 ps, cooled it to 1400 K in 9 ps and then to 100 K, and relaxed it. r²SCAN at 500 eV (PAW, Γ point, dipole correction) then relaxed it for up to 12 steps, towards 0.12 eV/Å. Atoms tagged 0 stayed where the potentials put them, and those tagged 2 moved as one body. The undoped stacks' and crystalline oxides' values were calculated beforehand in the DFT code, with the same PAW files. A threshold shift is the vacuum step of a blank, which is the same stack with a layer of HfO₂, less this stack's.", "check_against_measurements": "This method missed its check: for six elements, differences between mean shifts were 0.32 V off, where 0.25 was allowed and predicting no change gives 0.44. That supports a large change's direction, and not its size. The other quantities are unchecked. No measured shift was compared for Ba.", "limits": "There is no silicon channel, gate metal or fixed charge, and the layer was put at the interface by hand. The potentials have no explicit long-range electrostatics. PET-MAD's energies favour large dipoles more than r²SCAN's do, so it probably exaggerates differences between layers. The slab's free faces can set its gap. The melt's height is fixed by an assumed volume for each oxide, which the added thickness mostly repeats.", "note": "This is one small glass. Its step scatters from glass to glass by 0.6 to 1.2 V, depending on the layer, so only the mean of many is a prediction. A state's shares are as the DFT code divides it among the atoms, and another division would give other shares.", "zero_of_the_shifts": "The blank only adds HfO₂ to HfO₂, which should shift nothing, yet its vacuum step lies 0.26 ± 0.05 V from that of the stack with no layer, for an unknown cause. So the zero of these shifts is unsure by about that much, and those from the blank were mostly more negative than the measured ones.", "threshold_shift_of_all_cells_V": {"mean": -0.983, "standard_error": 0.074, "cells": 128, "mean_from_the_stack_with_no_layer": -0.718}, "r2SCAN": {"vacuum_step_hafnia_less_silica_eV": -0.944, "slab_gap_eV": 3.471, "highest_filled_state_shares": {"O": 0.95, "Si": 0.0, "Hf": 0.04, "Mg": 0.01, "Ba": 0.01}, "lowest_empty_state_shares": {"O": 0.41, "Si": 0.0, "Hf": 0.52, "Mg": 0.01, "Ba": 0.07}, "threshold_shift_V": -0.032, "largest_force_left_eV_per_angstrom": 0.119, "dopants": {"Ba": {"effective_coordination_number": 6.12, "oxygen_bond_angstrom": 2.797, "share_of_its_oxygens_on_Si": 0.36, "share_of_its_oxygens_on_Hf": 0.68}, "Mg": {"effective_coordination_number": 5.05, "oxygen_bond_angstrom": 2.066, "share_of_its_oxygens_on_Si": 0.32, "share_of_its_oxygens_on_Hf": 0.79}}, "Si_O_Si_bridges": 44, "oxygens_on_one_Si": 8, "O_O_bonds": 0}, "structure_from_the_learned_potentials": {"cell_angstrom": [10.5, 10.5, 29.0], "elements": "O O O O O O Si O Si Si Si O O O O O Si Si Si O O O O O O Si Si Si O O O Si O O O O Si O O O O Si O O O O Si Si O O Si Si O O Si O O O O O Si Si Si Si O O O Si O O O Si O O Hf O O Hf O Hf O O O Hf O Hf O O O O Hf O Hf Hf Hf Hf O O O O O O Hf O O O Hf O Hf O O O O Hf O O Hf Hf O O O Hf O O Hf O Hf O O O Hf Hf O O O Hf Hf O O O O Hf O O Mg O O Ba O Mg O O Ba O Mg Ba O O Ba Mg", "tags": "1011100110110100010100100110001000010111100100001000111100111110010101012111221222212211122121112112112221111211222212122112211221112212211122211111111111111111", "positions_angstrom": [[7.757, 2.613, 9.798], [5.072, 6.774, 6.522], [5.794, 5.88, 9.809], [7.766, 4.338, 11.652], [8.169, 6.73, 10.373], [7.881, 7.636, 6.185], [1.552, 8.604, 6.527], [6.106, 8.164, 11.055], [4.201, 5.652, 9.804], [4.148, 9.952, 6.36], [8.323, 0.052, 11.655], [3.436, 6.904, 10.5], [2.979, 3.093, 6.429], [3.177, 2.476, 12.181], [3.766, 5.393, 8.252], [9.77, 1.144, 8.617], [4.413, 2.364, 6.661], [6.494, 8.292, 12.635], [8.202, 1.289, 9.02], [3.966, 4.344, 10.706], [1.189, 4.68, 8.011], [5.832, 3.13, 6.353], [1.72, 0.431, 12.128], [2.469, 7.542, 7.392], [9.342, 5.638, 5.464], [1.963, 6.859, 11.245], [3.319, 0.839, 11.95], [9.357, 4.074, 5.91], [6.7, 7.83, 8.376], [0.802, 9.751, 7.391], [0.992, 6.621, 9.954], [0.252, 5.694, 8.872], [4.373, 0.968, 5.812], [9.897, 6.681, 7.872], [2.63, 5.498, 5.929], [9.668, 5.668, 12.42], [3.447, 0.871, 8.814], [8.165, 1.622, 12.141], [0.675, 9.81, 9.922], [5.772, 2.643, 11.596], [1.982, 5.832, 12.447], [7.42, 2.819, 6.633], [1.883, 1.278, 8.631], [4.761, 4.244, 13.362], [0.444, 3.66, 5.822], [4.423, 2.023, 8.249], [1.805, 4.212, 6.554], [0.62, 0.262, 8.63], [2.9, 9.146, 15.338], [3.784, 10.035, 7.952], [9.432, 7.019, 6.331], [6.34, 7.835, 6.799], [3.397, 0.079, 17.94], [9.786, 4.774, 9.842], [6.701, 7.205, 9.876], [4.649, 5.841, 15.413], [8.34, 2.939, 5.224], [7.462, 1.465, 7.566], [5.104, 3.29, 15.904], [3.715, 0.592, 10.379], [4.432, 3.484, 11.984], [8.917, 5.448, 11.038], [4.27, 4.306, 14.951], [3.541, 6.37, 6.977], [8.438, 3.956, 7.308], [7.943, 0.033, 10.064], [2.795, 9.296, 5.655], [7.336, 2.804, 11.333], [5.598, 9.187, 6.235], [9.815, 10.046, 12.079], [0.24, 7.899, 5.788], [0.826, 9.738, 11.514], [7.818, 3.187, 21.757], [6.666, 4.996, 19.283], [1.259, 7.085, 20.045], [8.889, 3.423, 14.407], [7.818, 10.188, 21.758], [3.98, 1.434, 22.255], [0.584, 3.166, 18.385], [1.314, 6.682, 23.35], [7.862, 1.436, 23.715], [10.346, 6.684, 21.956], [10.346, 3.184, 21.958], [7.464, 3.07, 19.462], [2.609, 4.933, 23.726], [1.315, 3.182, 23.35], [5.391, 7.905, 16.862], [7.773, 8.439, 16.048], [8.855, 1.655, 20.044], [7.862, 4.935, 23.713], [6.569, 3.182, 23.344], [0.214, 8.954, 15.943], [9.232, 4.934, 22.242], [8.817, 4.198, 16.167], [2.134, 3.058, 19.671], [10.062, 1.305, 18.448], [0.168, 1.433, 23.77], [8.505, 2.898, 17.7], [2.828, 8.358, 20.001], [5.422, 1.432, 23.776], [3.252, 3.243, 18.03], [0.828, 9.901, 18.339], [1.315, 10.182, 23.35], [0.168, 4.934, 23.772], [2.568, 6.686, 21.769], [1.891, 5.157, 19.747], [6.305, 7.121, 15.259], [5.974, 2.107, 18.704], [4.583, 1.796, 17.2], [10.344, 10.183, 21.959], [0.34, 1.354, 16.443], [3.569, 1.499, 20.2], [5.093, 10.183, 21.963], [6.569, 6.682, 23.344], [2.609, 1.436, 23.727], [5.422, 8.432, 23.775], [6.707, 9.304, 17.488], [9.232, 1.433, 22.243], [1.036, 1.313, 19.919], [2.567, 3.188, 21.767], [7.819, 6.687, 21.757], [7.991, 6.511, 19.542], [9.307, 4.995, 20.12], [2.61, 8.435, 23.724], [3.981, 8.433, 22.253], [9.809, 7.984, 19.943], [9.893, 8.378, 17.648], [5.422, 4.933, 23.775], [7.861, 8.434, 23.712], [7.197, 6.952, 13.219], [2.443, 10.361, 19.663], [1.891, 10.352, 16.469], [0.168, 8.432, 23.772], [5.093, 3.183, 21.963], [1.029, 7.046, 18.077], [6.569, 10.182, 23.345], [9.232, 8.433, 22.242], [0.199, 4.675, 16.264], [7.414, 9.666, 12.64], [6.904, 8.145, 19.111], [5.093, 6.682, 21.961], [3.98, 4.932, 22.254], [2.567, 10.189, 21.768], [8.984, 6.435, 17.789], [4.504, 10.049, 14.736], [1.485, 8.315, 11.895], [2.658, 4.179, 15.071], [4.42, 5.866, 18.133], [5.473, 8.492, 13.891], [8.077, 5.168, 13.538], [5.747, 0.255, 16.353], [7.527, 5.532, 15.427], [8.861, 0.296, 15.073], [2.964, 1.46, 15.867], [0.123, 5.117, 18.29], [0.84, 3.67, 13.156], [8.708, 10.177, 17.778], [4.316, 0.238, 12.971], [1.831, 6.957, 14.878], [1.676, 3.078, 16.504]]}, "structure_after_r2SCAN": {"cell_angstrom": [10.5, 10.5, 29.0], "elements": "O O O O O O Si O Si Si Si O O O O O Si Si Si O O O O O O Si Si Si O O O Si O O O O Si O O O O Si O O O O Si Si O O Si Si O O Si O O O O O Si Si Si Si O O O Si O O O Si O O Hf O O Hf O Hf O O O Hf O Hf O O O O Hf O Hf Hf Hf Hf O O O O O O Hf O O O Hf O Hf O O O O Hf O O Hf Hf O O O Hf O O Hf O Hf O O O Hf Hf O O O Hf Hf O O O O Hf O O Mg O O Ba O Mg O O Ba O Mg Ba O O Ba Mg", "tags": "1011100110110100010100100110001000010111100100001000111100111110010101012111221222212211122121112112112221111211222212122112211221112212211122211111111111111111", "positions_angstrom": [[7.743, 2.616, 9.786], [5.072, 6.774, 6.522], [5.789, 5.894, 9.826], [7.76, 4.368, 11.606], [8.168, 6.758, 10.359], [7.881, 7.636, 6.185], [1.552, 8.604, 6.527], [6.088, 8.227, 11.003], [4.196, 5.667, 9.801], [4.148, 9.952, 6.36], [8.326, 0.075, 11.644], [3.437, 6.928, 10.484], [2.979, 3.093, 6.429], [3.163, 2.509, 12.169], [3.766, 5.393, 8.252], [9.77, 1.144, 8.617], [4.413, 2.364, 6.661], [6.455, 8.351, 12.587], [8.202, 1.289, 9.02], [3.936, 4.337, 10.649], [1.189, 4.68, 8.011], [5.832, 3.13, 6.353], [1.744, 0.43, 12.125], [2.469, 7.542, 7.392], [9.342, 5.638, 5.464], [1.957, 6.875, 11.213], [3.328, 0.876, 11.946], [9.357, 4.074, 5.91], [6.7, 7.83, 8.376], [0.802, 9.751, 7.391], [1.0, 6.651, 9.913], [0.252, 5.694, 8.872], [4.373, 0.968, 5.812], [9.897, 6.681, 7.872], [2.63, 5.498, 5.929], [9.626, 5.724, 12.429], [3.447, 0.871, 8.814], [8.154, 1.649, 12.121], [0.685, 9.815, 9.92], [5.759, 2.695, 11.608], [1.954, 5.823, 12.387], [7.42, 2.819, 6.633], [1.883, 1.278, 8.631], [4.701, 4.384, 13.285], [0.444, 3.66, 5.822], [4.423, 2.023, 8.249], [1.805, 4.212, 6.554], [0.62, 0.262, 8.63], [2.704, 9.265, 15.182], [3.784, 10.035, 7.952], [9.432, 7.019, 6.331], [6.34, 7.835, 6.799], [3.227, 0.197, 17.747], [9.795, 4.789, 9.855], [6.694, 7.22, 9.876], [4.596, 5.944, 15.38], [8.34, 2.939, 5.224], [7.462, 1.465, 7.566], [5.005, 3.345, 15.751], [3.718, 0.609, 10.376], [4.403, 3.532, 11.959], [8.914, 5.483, 11.035], [4.195, 4.435, 14.873], [3.541, 6.37, 6.977], [8.438, 3.956, 7.308], [7.941, 0.036, 10.056], [2.795, 9.296, 5.655], [7.319, 2.834, 11.318], [5.598, 9.187, 6.235], [9.82, 10.097, 12.062], [0.24, 7.899, 5.788], [0.829, 9.756, 11.513], [7.611, 3.338, 21.562], [6.48, 5.11, 19.098], [1.064, 7.261, 19.841], [8.732, 3.478, 14.367], [7.61, 10.339, 21.563], [3.772, 1.584, 22.059], [0.426, 3.337, 18.197], [1.107, 6.833, 23.154], [7.655, 1.586, 23.52], [10.139, 6.835, 21.761], [10.138, 3.335, 21.763], [7.274, 3.182, 19.3], [2.402, 5.084, 23.531], [1.107, 3.333, 23.155], [5.215, 8.128, 16.694], [7.693, 8.522, 16.092], [8.687, 1.802, 19.882], [7.654, 5.086, 23.518], [6.362, 3.333, 23.149], [-0.002, 9.139, 15.761], [9.024, 5.084, 22.047], [8.725, 4.344, 16.093], [1.968, 3.216, 19.485], [9.891, 1.454, 18.295], [-0.039, 1.584, 23.575], [8.335, 2.996, 17.542], [2.672, 8.5, 19.796], [5.215, 1.583, 23.58], [3.122, 3.404, 17.871], [0.639, 10.043, 18.155], [1.108, 10.333, 23.155], [-0.04, 5.085, 23.577], [2.361, 6.837, 21.573], [1.733, 5.33, 19.546], [6.229, 7.226, 15.207], [5.823, 2.155, 18.561], [4.414, 1.909, 17.056], [10.137, 10.333, 21.764], [0.14, 1.523, 16.275], [3.388, 1.643, 19.998], [4.885, 10.334, 21.768], [6.361, 6.832, 23.148], [2.402, 1.587, 23.532], [5.214, 8.582, 23.58], [6.53, 9.464, 17.431], [9.025, 1.584, 22.047], [0.869, 1.474, 19.73], [2.36, 3.338, 21.572], [7.612, 6.838, 21.562], [7.83, 6.606, 19.355], [9.134, 5.12, 19.943], [2.402, 8.586, 23.529], [3.774, 8.583, 22.058], [9.604, 8.116, 19.728], [9.651, 8.535, 17.418], [5.214, 5.083, 23.58], [7.654, 8.585, 23.517], [7.147, 7.016, 13.173], [2.259, 10.508, 19.463], [1.686, 10.492, 16.276], [-0.04, 8.582, 23.577], [4.885, 3.334, 21.768], [0.857, 7.211, 17.878], [6.362, 10.332, 23.149], [9.025, 8.584, 22.047], [0.109, 4.844, 16.063], [7.402, 9.702, 12.622], [6.689, 8.222, 18.978], [4.886, 6.833, 21.766], [3.772, 5.083, 22.059], [2.36, 10.34, 21.573], [8.835, 6.491, 17.602], [4.4, 10.061, 14.694], [1.461, 8.317, 11.886], [2.584, 4.331, 14.974], [4.21, 6.183, 18.074], [5.407, 8.55, 13.813], [7.972, 5.221, 13.484], [5.627, 0.39, 16.198], [7.407, 5.614, 15.344], [8.498, 0.67, 15.04], [2.766, 1.613, 15.722], [0.023, 5.291, 18.112], [0.795, 3.702, 13.142], [8.516, 10.349, 17.672], [4.365, 0.308, 12.945], [1.589, 7.055, 14.768], [1.561, 3.221, 16.379]]}, "run_times": ["melt and quench of 2 cells with the learned potential PET-MAD, 64 runs (160 atoms): 2,010 to 4,848 s each on 4 vCPUs (AMD EPYC, Intel Xeon).", "r²SCAN relaxation, 128 runs (160 atoms): 110 to 1,041 s each on 16 vCPUs (AMD EPYC, Intel Xeon).", "HSE06 single point, 4 runs (160 atoms): 398 to 559 s each on 16 vCPUs (AMD EPYC)."]}